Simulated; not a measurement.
{"material": "amorphous Ge₇Se₆₈S₂₅", "family": "selector and phase-change alloys", "design": {"base": "Se", "second": "Ge", "second_percent": 7, "third": "S", "third_percent": 25, "fourth": null, "fourth_percent": 0}, "nominal_atomic_percent": {"Ge": 7.0, "S": 25.0, "Se": 68.0}, "method": "One cell of this glass, which learned potentials quenched from the melt and DFT then relaxed. One cell's values scatter about the glass's. The melts were cooled under a load, which was chosen to bring six trial glasses near their measured densities. So fast a quench leaves more disorder than a real glass has, and the composition may really crystallise or unmix. VASP then calculated the cells in r²SCAN+rVV10 at one k-point, without spin. A cell counts as relaxed if no force is over 0.15 eV/Å. A learned potential proposes how the ions follow a strain or a field, and directions in which it slides are pinned. That can leave one cell's modulus a fifth too high. The moduli are Voigt's averages, an upper bound. Neighbours are counted within 0.4 Å of the sum of their covalent radii but not across four-membered rings, and their means are over the atoms. The mean bond length averages each kind of bond's median. The formation energy is from the elements' crystals and molecules, whose runs had their own cutoff and k-meshes, with no correction. The electrons' responses are plain r²SCAN's. The spectrum is of independent electrons on a finer mesh, with the empty bands raised by HSE06's shift. Tauc's line is fitted where α is 100,000 to 400,000 per cm. The index is at 1550 nm, from that spectrum alone. The index leaves out the defects' absorption, below the Tauc gap or under 0.25 eV in r²SCAN. A nearly gapless cell's index can be a fifth from the others'.", "check_against_measurements": {"summary": "Against measurements on chalcogenide films and glasses, this method's mean error, and its root-mean-square error in a change, were: density 3% low and 4% (32 cases, and 1 with no value); Young's modulus 14% low and 20% (32 cases); index 7% high and 11% (18 cases); dielectric constant κ 4% high and 24% (8 cases, and 2 with no value); Tauc gap 22% low and 29% (27 cases). Over amorphous materials of all sorts, they were 1% high and 2% for 50 bond lengths, and 1% high and 13% for 53 coordination numbers. Between like materials the Tauc gap did no better than predicting no change. There were too few cases to judge dielectric constant κ. No formation energy or thermal conductivity was compared.", "properties": {"density": {"bar": "met", "least_change_taken_as_resolved": "10%"}, "Young's modulus": {"bar": "missed, with an error in a change of 20%, against a bar of 13% and 44% for predicting no change", "least_change_taken_as_resolved": "22%"}, "refractive index": {"bar": "missed, with an error in a change of 11%, against a bar of 3.5% and 22% for predicting no change", "least_change_taken_as_resolved": "13%"}, "mean bond length": {"bar": "missed, with an error in a change of 2.7% among films, against a bar of 2% and 22% for predicting no change", "least_change_taken_as_resolved": "4%"}, "mean coordination number": {"bar": "missed, with an error in a change of 13% (15% among films), against a bar of 10% and 69% for predicting no change", "least_change_taken_as_resolved": "17%"}}, "failed": {"Tauc gap, between like materials": "an error in a change of 29%, against a bar of 9% and 24% for predicting no change"}}, "atoms_in_the_cell": {"Ge": 7, "S": 25, "Se": 68}, "density_g_per_cm3": 3.593, "youngs_modulus_gpa": 8.826, "mean_coordination": 2.14, "mean_bond_length_angstrom": 2.294, "formation_energy_ev_per_atom": 0.029, "bulk_modulus_gpa": 7.676, "shear_modulus_gpa": 3.373, "failures": [], "structure_from_the_learned_potential": {"cubic_cell_side_angstrom": 14.448, "positions_angstrom": {"Ge": [[7.558, 4.391, 11.872], [7.945, 7.665, 12.134], [1.576, 12.465, 11.754], [2.604, 0.709, 11.419], [8.991, 9.655, 1.9], [8.532, 1.102, 11.779], [6.638, 7.89, 5.257]], "S": [[4.75, 6.185, 2.874], [12.135, 4.995, 9.799], [9.87, 5.444, 6.546], [7.274, 7.252, 7.347], [12.988, 10.192, 11.2], [13.97, 10.79, 5.226], [3.244, 5.649, 8.602], [3.469, 13.377, 12.47], [1.933, 11.152, 9.951], [3.536, 8.952, 12.546], [6.546, 6.761, 13.686], [9.443, 2.069, 13.594], [13.819, 5.047, 6.595], [12.908, 12.564, 2.297], [0.54, 14.385, 11.141], [8.832, 5.977, 10.979], [7.639, 2.705, 10.471], [13.808, 3.746, 12.571], [3.768, 1.22, 9.603], [7.437, 14.093, 5.518], [5.146, 5.159, 8.963], [0.205, 5.223, 13.692], [9.427, 4.029, 7.988], [9.329, 7.268, 7.303], [7.914, 6.774, 3.734]], "Se": [[6.549, 8.849, 10.596], [6.459, 10.29, 5.415], [0.716, 6.17, 2.677], [11.825, 4.561, 11.914], [0.406, 7.076, 10.66], [5.756, 11.377, 1.991], [1.555, 7.859, 6.351], [13.041, 0.405, 6.993], [0.485, 1.796, 6.554], [3.262, 3.241, 5.448], [3.81, 11.989, 9.111], [0.994, 12.157, 6.117], [6.896, 13.933, 11.874], [6.339, 0.1, 1.161], [12.943, 8.038, 11.644], [12.156, 1.24, 3.245], [8.909, 14.007, 3.882], [9.901, 7.781, 0.721], [6.515, 12.551, 14.425], [9.121, 3.162, 4.395], [0.426, 3.578, 8.023], [10.61, 0.351, 10.868], [9.74, 11.682, 6.464], [6.17, 4.408, 7.089], [8.528, 11.789, 11.065], [8.013, 3.659, 14.119], [4.406, 7.105, 4.853], [9.782, 8.845, 13.054], [5.464, 5.52, 12.192], [6.668, 9.302, 1.579], [4.128, 13.141, 4.631], [7.784, 10.592, 7.313], [11.611, 3.039, 4.54], [0.702, 2.471, 1.756], [6.599, 5.035, 3.301], [11.729, 8.686, 4.342], [12.389, 12.09, 4.397], [3.834, 2.206, 3.394], [11.37, 3.25, 8.67], [4.702, 2.675, 13.577], [2.535, 2.704, 12.693], [3.079, 7.891, 8.102], [11.72, 6.416, 3.731], [10.37, 12.769, 12.057], [5.059, 2.413, 6.723], [0.554, 3.995, 3.529], [12.891, 2.141, 1.187], [1.901, 9.095, 1.225], [9.505, 9.379, 4.225], [13.964, 7.078, 7.289], [4.222, 0.948, 0.718], [3.839, 8.244, 0.179], [0.355, 11.465, 13.51], [12.004, 11.031, 1.034], [2.635, 0.208, 3.525], [9.95, 13.363, 7.994], [13.008, 6.474, 1.798], [8.642, 1.654, 2.772], [11.807, 10.457, 9.329], [9.742, 11.681, 0.885], [3.305, 14.035, 8.139], [8.383, 0.634, 7.188], [1.916, 11.389, 0.864], [2.911, 11.274, 4.19], [1.676, 6.388, 12.503], [5.309, 10.187, 12.08], [14.071, 13.022, 7.982], [9.678, 9.782, 9.963]]}}, "structure_relaxed_by_dft": {"cubic_cell_side_angstrom": 14.56, "positions_angstrom": {"Ge": [[7.553, 4.447, 12.012], [7.966, 7.717, 12.389], [1.503, 12.579, 11.674], [2.532, 0.743, 11.433], [9.081, 9.544, 2.142], [8.619, 1.214, 11.729], [6.7, 7.858, 5.301]], "S": [[4.819, 6.175, 2.876], [12.177, 5.131, 9.986], [9.899, 5.432, 6.627], [7.334, 7.305, 7.443], [13.225, 10.341, 11.025], [14.016, 10.862, 5.087], [3.408, 5.585, 8.744], [3.35, 13.496, 12.504], [1.999, 11.246, 9.902], [3.565, 9.094, 12.571], [6.548, 6.797, 13.908], [9.45, 2.023, 13.637], [13.777, 5.096, 6.851], [12.827, 12.71, 2.219], [0.518, 14.486, 10.93], [8.83, 6.06, 11.145], [7.697, 2.845, 10.489], [13.78, 3.888, 12.819], [3.792, 1.267, 9.66], [7.59, 14.355, 5.818], [5.33, 5.157, 9.084], [0.202, 5.329, 13.843], [9.483, 4.07, 8.114], [9.38, 7.266, 7.38], [7.967, 6.683, 3.789]], "Se": [[6.648, 8.89, 10.766], [6.483, 10.298, 5.437], [0.849, 6.332, 2.754], [11.851, 4.809, 12.131], [0.419, 7.057, 10.72], [6.097, 11.482, 1.668], [1.697, 7.672, 6.388], [13.152, 0.458, 6.998], [0.484, 1.903, 6.673], [3.41, 3.242, 5.593], [3.872, 12.175, 9.144], [0.865, 12.246, 6.088], [6.684, 14.394, 11.691], [6.391, 0.145, 0.792], [13.149, 8.245, 11.645], [12.138, 1.281, 3.395], [8.782, 14.027, 4.019], [10.033, 7.759, 0.854], [6.777, 13.122, 13.643], [9.04, 3.12, 4.462], [0.319, 3.629, 8.218], [10.634, 0.381, 10.754], [9.782, 11.7, 6.455], [6.308, 4.453, 7.171], [8.795, 11.654, 11.112], [8.055, 3.634, 14.208], [4.466, 7.053, 4.884], [9.866, 8.819, 13.331], [5.46, 5.54, 12.423], [6.73, 9.219, 1.914], [4.3, 13.043, 4.768], [7.71, 10.769, 7.327], [11.513, 2.929, 4.849], [0.699, 2.584, 2.099], [6.616, 4.968, 3.294], [11.831, 8.496, 4.712], [12.401, 12.145, 4.302], [3.849, 2.086, 3.59], [11.442, 3.372, 8.873], [4.344, 2.676, 13.946], [2.278, 2.609, 12.883], [3.22, 7.779, 8.148], [11.924, 6.352, 3.777], [10.462, 12.924, 12.043], [5.252, 2.424, 6.827], [0.615, 4.234, 3.765], [12.992, 2.369, 1.484], [1.773, 9.308, 1.004], [9.617, 9.227, 4.46], [14.169, 7.147, 7.405], [4.163, 0.744, 0.818], [3.814, 8.508, 0.16], [0.163, 11.72, 13.448], [11.886, 11.231, 0.892], [2.715, 0.064, 4.069], [10.135, 13.253, 8.098], [13.232, 6.658, 1.87], [8.604, 1.586, 2.856], [11.889, 10.514, 9.214], [9.588, 11.669, 1.182], [3.25, 14.222, 8.204], [8.888, 0.669, 7.313], [1.752, 11.616, 0.627], [4.149, 11.503, 2.98], [1.688, 6.427, 12.569], [5.33, 10.308, 12.115], [14.232, 13.137, 7.89], [9.88, 9.731, 10.006]]}}, "run_times": ["melt and quench on a learned NEP in LAMMPS, and an anneal on PET-MAD-S 1.6, 6 runs (100 atoms): 904 to 1,381 s each on 4 vCPUs (AMD EPYC, Intel Xeon).", "r²SCAN+rVV10 relaxation in VASP, 6 runs (100 atoms): 387 to 2,730 s each on 16 vCPUs (AMD EPYC, Intel Xeon).", "r²SCAN response to a field in VASP, 3 runs (100 atoms): 1,099 to 2,760 s each on 16 vCPUs (AMD EPYC, Intel Xeon).", "r²SCAN+rVV10 force constants in VASP, 3 runs (100 atoms): 527 to 793 s each on 16 vCPUs (AMD EPYC).", "r²SCAN+rVV10 elastic constants in VASP, 6 runs (100 atoms): 932 to 1,839 s each on 16 vCPUs (AMD EPYC, Intel Xeon).", "HSE06 levels in VASP, 4 runs (100 atoms): 180 to 1,503 s each on 16 vCPUs (AMD EPYC, Intel Xeon).", "r²SCAN optical spectrum in VASP, 4 runs (100 atoms): 593 to 1,071 s each on 16 vCPUs (AMD EPYC).", "r²SCAN response to a field in VASP, with no result: 156 s on 16 vCPUs (AMD EPYC)."]}